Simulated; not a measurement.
{"formula": "ScNiGe", "space_group": "Pnma", "property": "electron–phonon coupling and superconductivity", "method": {"name": "Harmonic phonons and their coupling to the electrons by linear response in r²SCAN, without spin–orbit coupling, and then the isotropic Eliashberg equations, with an assumed μ* of 0.13, the conventional value (arXiv:cond-mat/9604124), which we take at the phonons' root mean square energy", "program": "dft", "known_error": "In our tests on 39 superconductors it gave 0.3 to 5.5 times the measured transition temperature, and typically 1.3 times, on 20 its λ was typically 1.5 times the value inferred from experiment, and a few metals that hardly superconduct, or don't, got transitions of up to 12 K."}, "notes": ["The mesh of phonons stands for a supercell 12 Å wide. The electrons' smearing of 0.4 eV, with which the phonons were calculated, can hide a weak charge-density wave. For the sums over the Fermi surface, the phonons and their coupling were interpolated onto a much denser mesh.", "In our test, V and two compounds of Ni got three to five times their measured transitions, and other crystals that are rich in V, Cr or Ni may too.", "A transition temperature of zero means that none was found down to 0.1 K.", "Our own script gets the gap at 0 K, which is Δ and not 2Δ, from the isotropic transition by Mitrović's fit, the coherence length from that gap, and the penetration depth from λ and the plasma energy, as means over directions for a crystal without defects."], "caution": "Some of these results are doubtful; see the notes after them.", "values": {"electron_phonon_coupling_lambda": 0.37, "lambda_by_the_element_that_moves": {"Sc": 0.1, "Ni": 0.14, "Ge": 0.12}, "three_lowest_branches_share_of_lambda_percent": 22, "most_strongly_coupled_share_of_the_zone_that_gives_half_of_lambda_percent": 42, "superconducting_temperature_K": 0.15, "superconducting_temperature_at_other_mu_star_K": {"0.10": 0.44, "0.16": 0}, "superconducting_temperature_anisotropic_K": 0.17, "superconducting_temperature_by_mcmillans_formula_K": 0.18, "superconducting_temperature_by_allen_and_dynes_formula_K": 0.18, "superconducting_gap_meV": 0.023, "london_penetration_depth_nm": 65, "coherence_length_nm": 2700, "sommerfeld_coefficient_with_phonon_enhancement_mJ_per_K2_per_mol_of_formula_units": 4.3, "states_of_both_spins_at_fermi_level_per_eV_per_atom": 0.44, "plasma_energy_eV": 3.6, "root_mean_square_fermi_speed_1e6_m_per_s": 0.41, "coupling_weighted_logarithmic_mean_phonon_energy_meV": 17, "coupling_weighted_root_mean_square_phonon_energy_meV": 20, "lambda_times_mean_square_phonon_energy_meV2": 140, "phonon_energy_below_which_half_of_lambda_lies_meV": 18, "highest_phonon_energy_meV": 36}, "structure": {"cell": {"a": 6.464, "b": 4.064, "c": 7.034}, "sites": [["Sc", "4c", 0.0063, 0.25, 0.2078], ["Ni", "4c", 0.3126, 0.25, 0.9207], ["Ge", "4c", 0.2044, 0.25, 0.5927]], "relaxed_in": "r²SCAN", "starting_structure": "a calculated one from the Materials Project"}, "ground_state": {"method": "r²SCAN", "program": "dft", "energy_above_hull_meV_per_atom": 0, "magnetic_order": "none"}, "notes_on_the_results": {"notes": ["The anisotropic transition temperature is from equations that let the gap vary over the Fermi surface, and follow the density of states away from the Fermi level. At a quarter of that temperature, the middle 90% of the states at the Fermi level have gaps of 0.019 to 0.030 meV, a spread of 42% of their mean. With a transition under 1 K, that spread is unsure, and isn't among the values.", "With an eighth of the points on the mesh for the Fermi surface, λ comes out within 1%, and the transition within 0.1 K. The full mesh's density of states is within 3% of the converged one. The phonons' own mesh wasn't refined. At q = (0, 0, 0.5), q = (0, 0.5, 0), q = (0, 0.5, 0.5), q = (0.5, 0, 0.5), q = (0.5, 0.5, 0) and q = (0.5, 0.5, 0.5) in the reciprocal axes of the cell that is given, where a distortion would double the primitive cell, the phonons are merely interpolated, so an instability there could be missed.", "The remaining notes are on the crystal's structure and ground state.", "Learned potentials relaxed some other structures of this formula and put them higher, and DFT didn't calculate them, so one may still be lower."]}, "run_times": {"this_property": ["r²SCAN single point, 2 runs (12 atoms): 8 s (54 k-points) and 53 s (504 k-points) on 4 vCPUs (Intel Xeon).", "r²SCAN relaxation (12 atoms, 224 k-points, 2 steps): 26 s on 4 vCPUs (Intel Xeon 6975P-C).", "r²SCAN DFPT electron–phonon coupling with its ground state, Boltzmann resistivity and Eliashberg equations (12 atoms, 324 k-points, 12-point q-mesh, 6,144-point fine k- and q-mesh): 19 min on 60 vCPUs (AMD EPYC).", "Together these used 19 vCPU-hours."]}}